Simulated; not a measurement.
{"formula": "BaTiO3", "space_group": "P4mm", "property": "large polarons", "method": {"name": "r²SCAN, by Fröhlich's model and Feynman's solution of it, from the band masses, the Born charges and the vibrations at Γ", "program": "dft", "known_error": "In our tests on six simple semiconductors and halides, the electrons' coupling lay within 20% of the value that follows from measurements in five (listed by Devreese, arXiv:cond-mat/0004497) and was half of it in CuCl (whose measured phonon we took from memory), and holes, edges of d or f bands and compounds of Pb, Bi or Po weren't tested."}, "notes": ["Masses are in electron masses, at the polar phonons' energy from each band edge, and α is the Fröhlich coupling. The model leaves out short-range forces, which can trap a carrier whatever its α.", "The remaining notes are on the crystal's structure and ground state.", "The gap in r²SCAN is typically 20 to 30% too narrow, by our tests."], "caution": "Some of these results are doubtful; see the notes after them.", "structure": {"cell": {"a": 3.972, "c": 4.113}, "sites": [["Ba", "1a", 0, 0, 0], ["Ti", "1b", 0.5, 0.5, 0.4819], ["O", "1b", 0.5, 0.5, 0.0391], ["O", "2c", 0.5, 0, 0.5221]], "relaxed_in": "r²SCAN", "starting_structure": "a measured one from the Crystallography Open Database"}, "values": {"electron_frohlich_coupling": null, "electron_polaron_binding_meV": null, "electron_polaron_mass_m_e": null, "hole_frohlich_coupling": null, "hole_polaron_binding_meV": null, "hole_polaron_mass_m_e": null, "mean_longitudinal_polar_phonon_meV": null}, "ground_state": {"method": "r²SCAN", "program": "dft", "energy_above_hull_meV_per_atom": 0, "magnetic_order": "none"}, "notes_on_the_results": {"notes": ["A vibration at Γ is imaginary, at 129i cm⁻¹, so the crystal would distort. That vibration's kinetic energy is 54% O and 46% Ti.", "ε∞ is 5.46. What follows is for the undistorted crystal, and leaves out any vibration that stays imaginary with the long wave's own field. By the others, 1/ε∞ − 1/ε₀, as a mean over directions, is 0.208, which is over 1/ε∞, as it can be only in an unstable crystal. The longitudinal polar modes that screen most lie between 18 and 90 meV. One mean stands for them only roughly. Of all this, only ε∞ counts as a value.", "Electrons, at Γ: the conductivity mass is 0.71, and α uses ⟨√m⟩² = 0.88. Summed over the polar modes, α is 3.91, and with a mean phonon of 47 meV the length √(ħ/2mω) is 9.6 Å. The polaron is bound by 194 meV, and its mass is 2.6. With the band's anisotropy, the coupling is taken to add to the polaron's mass as α = 4.92 would in a round band. By direction and band, the masses run from about 0.47 to 5.9 or more, so one mass stands for them only roughly. None of these numbers for the electrons counts as a value, since the crystal would distort.", "Holes, at A: the conductivity mass is 1.4, and α uses ⟨√m⟩² = 1.8. Summed over the polar modes, α is 5.69, and with a mean phonon of 46 meV the length √(ħ/2mω) is 6.8 Å. The polaron is bound by 290 meV, and its mass is 49. With the band's anisotropy, the coupling is taken to add to the polaron's mass as α = 8.15 would in a round band. By direction and band, the masses run from about 0.86 to 20 or more, so one mass stands for them only roughly. The polaron's binding and mass are unsure, since so strongly coupled a carrier may well trap itself and hop, which a large polaron's model doesn't describe. None of these numbers for the holes counts as a value, since the crystal would distort."]}, "run_times": {"this_property": ["r²SCAN DFPT Γ-point phonons, permittivity and Born charges with their ground state (5 atoms, 250 k-points, 360-point k-mesh for the field's response in a reduced basis): 2.4 min on 4 vCPUs (Intel Xeon).", "r²SCAN single point with band energies, 2 runs (5 atoms, 128 k-points, bands at 49 k-points): 3 to 5 s each on 4 vCPUs (Intel Xeon).", "Together these used 10 vCPU-minutes."]}}